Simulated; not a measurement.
{"step": "acac* + CH3CH2OH* → Hacac* + CH3CH2O*", "abbreviations": {"Hacac": "acetylacetone (enol), C5H8O2", "acac": "acetylacetonate, C5H7O2"}, "face": "Ni(111)", "about": "Part of a network of reactions for the thermal atomic layer deposition of Ni on itself. The slab was cut from the crystal at rev-vdW-DF2's lattice (a = 3.497 Å), and is 6.1 Å thick, with its lowest 50% of atoms held. It's a magnet in rev-vdW-DF2, with up to 0.7 μB on an atom, and the learned potentials that proposed its structures take no spin. In rev-vdW-DF2's tests of this slab with Cl, CO and an adatom, a finer k-mesh than the energies' moved an energy of adsorption by up to 0.01 eV (0.8%), a wider cell (where the site was the same) by 0.007 eV (0.4%), and more held layers by 0.01 eV (0.6%), where the percentages are of those energies' mean size. r²SCAN+rVV10 makes the clean slab a stronger magnet than rev-vdW-DF2 does (0.81 μB an atom against 0.65), and can stand apart on it: counted from CH₄ and H₂, it puts a C atom 0.48 eV higher, against at most 0.13 on the pure metals without spin.", "method": "Plane-wave PAW DFT in our DFT code. rev-vdW-DF2 made the structures and vibrations, from starts that learned potentials proposed, and r²SCAN+rVV10, optB88-vdW and RPBE are single points on those structures. optB88-vdW is close kin to rev-vdW-DF2, so their agreement shows little, and RPBE has no dispersion, so it binds large fragments too weakly. A star marks what is adsorbed. Each fragment is alone in its cell on a clean face, where a film that grows is crowded and rough. Energies are electronic, with no zero-point energy unless they say so. The slab is Ni100, with its lowest 50 atoms held, in a cell of 1.32 nm² by 22.5 Å, with a dipole correction. Its k-mesh is 2×2 shifted for structures and 2×2 shifted for energies, which are extrapolated from a Gaussian smearing of 0.2 eV. Each energy had a search for lower electronic states. rev-vdW-DF2's also tested for a magnet, and the other methods have spin only where it found one. Wavenumbers are with the slab held still, so by the reduced mass the stretch of a bond to one of its atoms is too low, by up to about half where that atom is much the lighter. Reactants and products are each at their lowest found, and apart, from runs that aren't among those timed here. Atoms count as bonded within 1.22 times the sum of their covalent radii plus 0.1 Å, and hollows of different stacking aren't told apart.", "search": "The learned potential PET-MAD began 18 scans and 40 guesses with the bonds half made, and refined the lowest, which it also tried at 24 other places. Another learned potential climbed from 32 copies of the lowest tops. DFT tried 4 of the lowest paths, and a lower one may exist. Moves between sites and conformers are taken to be faster than the step. One calculator jumped between all these structures, which is the likely cause of any warning on its trajectory's energy.", "known_errors": ["Against 15 barriers of small molecules on Ru, Rh, Ir and NiAl, derived from measurements (three are those of functionals that match molecular beams, one of them RPBE), the mean absolute error was 0.41 eV (46% of the mean size) in rev-vdW-DF2, 0.50 (55%) in r²SCAN+rVV10, 0.35 (39%) in optB88-vdW and 0.16 (18%) in RPBE. On average rev-vdW-DF2 put the 7 from the gas 0.56 eV (77%) too low, the 5 splittings on the surface 0.29 eV (31%) too low and the 3 recombinations 0.28 eV (22%) too high. In rev-vdW-DF2, 29 differences between them of over 0.2 eV (0.87 on average) were 58% off, and 86% had the right sign. So rev-vdW-DF2 missed our pass mark (0.2 eV and 25%, with differences under 50% off and 85% right in sign). RPBE met it. Trends between faces are barely tested. No measured case had a halogen, a precursor or a large ligand, or was on Mo or a silicide.", "A random 162 steps were searched again on PET-MAD alone, about three times as hard and from another seed. In rev-vdW-DF2 its top was over 0.1 eV lower (about 14% of a typical barrier) in 24, and that much higher in 11. Only 10 of the lower ones were converged saddles that lead to the products, and those were at most 0.5 eV lower.", "As a test of the program alone, VASP made r²SCAN+rVV10 single points on the same structures for 1099 steps of smaller fragments without spin. Its barriers differed from our DFT code's by a mean 0.004 eV (0.6% of their mean size), and by at most 0.03."], "outcome": "The top is a saddle that was converged on DFT's forces, with a negative curvature along its mode. DFT relaxations from its two sides gave the structures before and after it. Those could stop at 0.05 eV/Å, so either may be a shelf and no true minimum.", "top_above_the_reactants_eV": {"rev-vdW-DF2": 0.11, "r²SCAN+rVV10": 0.04, "optB88-vdW": 0.15, "RPBE": 0.42, "range": "0.38 eV, 211% of their mean size (0.11 eV without RPBE)"}, "reaction_energy_eV": {"rev-vdW-DF2": -0.17, "r²SCAN+rVV10": -0.16, "optB88-vdW": -0.16, "RPBE": -0.07, "range": "0.10 eV, 71% of their mean size (0.01 eV without RPBE)", "signs": "agree"}, "rates": {"about": "By transition-state theory, at kT/h over the highest in free energy of the top and the two sides, with no tunnelling, diffusion or count of equivalent paths. Where two fragments meet, a constant is per site, and is to be multiplied by both coverages. The adsorbate's atoms vibrate harmonically on a rigid slab, with imaginary modes and those under 50 cm⁻¹ raised to that, which understates the entropy of what is loosely bound.", "°C": [200, 300, 400], "forward": {"rev-vdW-DF2_zero_point_change_to_the_top_eV": -0.12, "rev-vdW-DF2_prefactor_over_the_top_at_300_°C_per_s": "1.1e+12", "log10_rate_constant_per_s": {"rev-vdW-DF2": [12.2, 12.1, 12.1], "r²SCAN+rVV10": [12.9, 12.8, 12.7], "optB88-vdW": [11.8, 11.8, 11.9], "RPBE": [8.8, 9.4, 9.8], "range": [4.1, 3.4, 2.9], "range_without_RPBE": [1.1, 1.0, 0.8]}}, "backward": {"rev-vdW-DF2_zero_point_change_to_the_top_eV": -0.14, "rev-vdW-DF2_prefactor_over_the_top_at_300_°C_per_s": "3.3e+12", "log10_rate_constant_per_s": {"rev-vdW-DF2": [11.0, 11.3, 11.5], "r²SCAN+rVV10": [11.8, 11.9, 12.0], "optB88-vdW": [10.7, 11.0, 11.3], "RPBE": [8.7, 9.4, 9.9], "range": [3.1, 2.5, 2.1], "range_without_RPBE": [1.1, 0.9, 0.7]}}}, "in_rev-vdW-DF2": {"apart": {"acac*": "C to 1 Ni (×2); O to 2 Ni (×2); C to 2 Ni", "CH3CH2OH*": "O to 1 Ni", "CH3CH2O*": "O to 3 Ni", "Hacac*": "C to 1 Ni (×2); O to 2 Ni; C to 2 Ni"}, "along_the_path": {"before": {"eV_against_the_top_on_the_structures_mesh": -0.23, "parting_O22–H23_Å": 1.0, "forming_O6–H23_Å": 1.67, "bonded": "C to 1 Ni (×3); O to 1 Ni (×2); O to 2 Ni"}, "top": {"eV_against_the_top_on_the_structures_mesh": 0.0, "parting_O22–H23_Å": 1.19, "forming_O6–H23_Å": 1.21, "bonded": "C to 1 Ni (×3); O to 1 Ni; O to 2 Ni (×2)"}, "after": {"eV_against_the_top_on_the_structures_mesh": -0.03, "parting_O22–H23_Å": 1.44, "forming_O6–H23_Å": 1.05, "bonded": "C to 1 Ni (×3); O to 1 Ni; O to 2 Ni (×2)"}}, "at_the_top": {"bonds_to_the_slab_Å": {"C5–Ni(s)": [2.02], "O6–Ni(s)": [2.06], "C7–Ni(s)": [2.06], "C9–Ni(s)": [2.04], "O14–Ni(s)": [1.96, 2.1], "O22–Ni(s)": [2.07, 2.08]}, "own_bonds_Å": {"C1–C5": 1.51, "C5–O6": 1.38, "C5–C7": 1.47, "C7–C9": 1.47, "C9–C10": 1.51, "C9–O14": 1.35, "C15–C19": 1.51, "C19–O22": 1.45, "O6–H23": 1.21, "O22–H23": 1.19}, "bader_charge_e": -1.03, "bader_charges_e": {"C1": 0.03, "C5": 0.47, "O6": -1.09, "C7": -0.17, "C9": 0.51, "C10": 0.02, "O14": -1.03, "C15": 0.02, "C19": 0.45, "O22": -1.09}, "work_function_eV": {"clean": 5.34, "with_it": 4.26}, "d_band_centre_of_the_bonded_atoms_when_clean_eV": -1.46, "moment_of_the_cell_μB": {"clean": 64.57, "with_it": 63.33}, "largest_move_of_a_slab_atom_Å": 0.12, "wavenumbers_cm-1": "469i 61 70 100 106 111 125 143 168 171 183 214 238 245 260 270 292 319 362 413 436 466 515 529 569 636 753 778 836 858 883 954 975 987 998 1005 1075 1078 1123 1172 1200 1234 1256 1272 1335 1341 1343 1359 1364 1410 1414 1422 1424 1425 1427 1446 1527 2815 2863 2897 2914 2927 2937 2988 2990 2995 3011 3025 3075", "structure_Å": "C1 0.00 0.00 3.01; H2 -0.91 0.60 2.85; H3 -0.27 -1.06 2.93; H4 0.37 0.19 4.04; C5 1.08 0.37 2.02; O6 1.44 1.69 2.01; C7 2.19 -0.56 1.79; H8 1.99 -1.63 2.01; C9 3.60 -0.17 1.92; C10 4.07 0.89 2.90; H11 5.10 1.19 2.65; H12 4.08 0.43 3.90; H13 3.41 1.76 2.92; O14 4.56 -1.07 1.64; C15 -0.35 4.96 3.50; H16 -0.96 5.37 4.31; H17 -0.12 5.78 2.79; H18 0.60 4.59 3.92; C19 -1.10 3.86 2.78; H20 -1.37 3.03 3.47; H21 -2.03 4.23 2.33; O22 -0.29 3.29 1.72; H23 0.53 2.49 2.06; Ni(s) 0.48 0.04 0.12; Ni(s) 1.77 2.17 0.04; Ni(s) 2.99 0.06 -0.01; Ni(s) 5.48 -0.01 0.08; Ni(s) 4.24 -2.18 0.05; Ni(s) -0.83 2.20 0.03; Ni(s) 0.48 4.32 0.09"}}, "notes": ["Whatever has over nine atoms other than H is in a wider cell than the rest. Each energy is taken against its own cell's clean slab."], "notes_on_the_results": {"doubts": ["The minimum just before the top, with the reactants side by side, lies 0.12 eV below them apart, so the barrier from there is that much higher."]}, "run_times": ["a search for a fragment's poses with the learned potential PET-MAD (114 atoms): 889 s on 16 vCPUs (AMD EPYC).", "a search for a step's saddles with the learned potential PET-MAD (123 atoms): 2,482 s on 16 vCPUs (Intel Xeon).", "rev-vdW-DF2 search for a saddle and its ends in our DFT code, with the learned potential PET-MAD choosing the steps, 2 runs (123 atoms): 2,550 to 5,540 s each on 16 vCPUs (AMD EPYC, Intel Xeon).", "rev-vdW-DF2 relaxation of a slab in our DFT code (100 atoms): 535 s on 16 vCPUs (Intel Xeon).", "rev-vdW-DF2 single point on a slab in our DFT code, with a search for lower electronic states, 3 runs (100 to 123 atoms): 277 to 1,022 s each on 16 vCPUs (AMD EPYC, Intel Xeon).", "r²SCAN+rVV10 single point on a slab in our DFT code, with a search for lower electronic states, 2 runs (100 to 123 atoms): 543 to 1,697 s each on 16 vCPUs (AMD EPYC, Intel Xeon).", "optB88-vdW single point on a slab in our DFT code, with a search for lower electronic states, 2 runs (100 to 123 atoms): 272 to 408 s each on 16 vCPUs (AMD EPYC).", "RPBE single point on a slab in our DFT code, with a search for lower electronic states, 2 runs (100 to 123 atoms): 229 to 243 s each on 16 vCPUs (AMD EPYC).", "searches for saddles and their ends with a learned potential, and not DFT (123 atoms): 24 s on one shared H100.", "rev-vdW-DF2 force constants of an adsorbate by finite differences in our DFT code, 4 runs (123 atoms): 1,475 to 2,931 s each on 16 vCPUs (AMD EPYC, Intel Xeon)."]}